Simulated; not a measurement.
{"title": "A matched pair for the selective deposition of Mo: MoCl₅, with aniline as the inhibitor, on NiSi(010) and on SiO₂", "precursor": "MoCl₅ [molybdenum pentachloride]", "inhibitor": "aniline", "series": ["Selective deposition: MoCl₅ [molybdenum pentachloride], after aniline, on two surfaces. The first is each member in turn, and the second is amorphous SiO₂ with 4.1 OH per nm²"], "method": "Plane-wave PAW DFT, on periodic slabs. Learned potentials quenched any glass and proposed the poses and paths, and r²SCAN+rVV10 refined the lowest, so it gives the structures, bond lengths and charges. The other functionals' energies are single points on those structures, with hybrids only where the slab has a gap. A lower pose or path may exist, and only a few sorts of first reaction were searched. On a layer those were up to three sorts at what is left of the surface, and one attack on the inhibitor.", "known_errors": "Such calculations failed our test of whether they predict a measured selectivity. A kinetic rule, which we fixed beforehand, turned their energies into a call of growth on one surface, on the other, or with no selectivity. It was right for 22 of 50 published cases (44%), where always saying “no selectivity” is right for 25. Of the 25 selective cases it got 6 and had 3 backwards, and it called 9 of the other 25 selective. Where all the functionals agreed it was right for 19 of 38. On 24 further cases it got 11, as does that same guess. This tests the slabs, the energies and that rule together, and says nothing of any one energy's accuracy. The simpler comparisons of rates that are given here weren't tested themselves, and neither they nor the methods' agreement should be read as a forecast of whether or where a film grows. Each surface is one small, ideal patch, which is taken to stay as it is. A rate is that of the most reactive site that was found, however scarce, so a face with few such sites can seem as reactive as one with many. Steps, grain boundaries, dirt, later reactions, the precursor's decomposition in the gas and the growth of nuclei are left out, so a ratio of first steps' rates isn't a film's selectivity. This method's transition states missed our check against measurements: r²SCAN+rVV10 put 18 of 19, mostly of small molecules on silicon and metals, lower against the gas than experiments do, and was off by 0.38 eV on average (76% of their mean size, or 3.7 decades in a rate at 250 °C), and rev-vdW-DF2 by 0.30 eV (59%). A second check judged r²SCAN+rVV10's mean errors by pass marks that we fixed beforehand. Its measurements are mostly of small molecules, and its desorptions mostly of weakly bound ones, near 200 K. The 55 free-energy barriers to desorption from metals were 22% off, mostly too high, which passes, but is no better than guessing one value for all (rev-vdW-DF2 was 30% off, mostly too low, and misses). Without Au and Ag r²SCAN+rVV10's error is 32%, which would miss. The 31 on bare oxides and graphite were 18% off, which passes (rev-vdW-DF2 was 29% off, and misses). The 20 prefactors of desorption were 1.5 decades off, mostly too high, which only just passes, but is no better than guessing one value for all. The 16 free-energy barriers to a first reaction on metals were 26% off, mostly too low, which misses (rev-vdW-DF2 was 26% off, mostly too low, and misses). The 14 free-energy barriers to a layer's decomposition on metals were 51% off, mostly too high, which misses, and is no better than guessing one value for all (rev-vdW-DF2 was 50% off, and misses). The worst was four times too high, in a perfect layer that left its fragments no free site, and 3 more layers gave no value. The 10 chances that a precursor reacts at a collision were 4.2 decades off, too high in 8, which misses, and is no better than guessing one value for all (rev-vdW-DF2 was 4.0 decades off, too high in 8, and misses). About half of those references are our estimates from the dose that saturates a face, whereas the calculation is for its best site. The 12 chances that H₂ or CH₄ reacts at a collision with a metal were 1.6 decades off, too high in 12, which passes (rev-vdW-DF2 was 1.0 decades off, too high in 10, and passes). The 43 full layers' densities were 27% off, which misses. On metals the outcome was right for 42 of 43 molecules that react on heating, and 18 of 27 that leave whole, which misses. Another 5 of its slowest cases hadn't ended. No rate was checked for a precursor of Mo, Ru or Hf, on a native oxide, or for any precursor on a layer. The NiSi(010) slab isn't in its lowest form. The values here count from the slab as it was prepared, unless they say otherwise. We didn't test whether a state has taken a lower form. The SiO₂ slab isn't in its lowest form. The values here count from the slab as it was prepared, unless they say otherwise.", "definitions": "Energies are electronic ones, in eV, with no zero-point term. A binding energy, a top and a reaction energy count from the surface and the molecule apart, and are negative where they lie lower. A reaction's top is its highest saddle, or what stands in for one, and its products may lie higher still. Its barrier is that top above the whole molecule's bound state, as it's given. No barrier was searched between that state and the gas or a path's start, so the desorption barrier is taken as the binding's size. A reaction's values are those of the site where its path was followed, and its product may lie lower at another. A table of the fastest reaction's rates takes each method's own fastest at each temperature. But on a layer each reaction's way in from the gas was followed too, and gives the top where it's the harder step. A star marks what is bound to the surface, and ·H a molecule or ligand that has taken up a hydrogen.", "rates": {"about": "Rates are by transition-state theory, from each named method's energies on r²SCAN+rVV10's structures, with a value for each temperature. The spread is the range of the methods' logarithms. rev-vdW-DF2 and optB88-vdW are close kin, so their agreement shows little. Gases are ideal, with their translation, rigid rotation, symmetry number and spin. Calculated vibrations are r²SCAN+rVV10's harmonic ones, of the whole molecule and of the surface's light atoms that it engages. A small imaginary one counts as real, and any under 50 cm⁻¹ is raised to that. Vibrations from the clean face are r²SCAN+rVV10's harmonic ones for the same sort of state without the inhibitor, so they leave out any entropy that crowding takes. Estimated vibrations come from a rule of ours, which turns a gas's rigid motions into soft vibrations and is fitted to calculated ones, so their prefactors are only typical ones. On 919 calculated states, most of them outside that fit, it misses the free energy's thermal part by 12% on average (about 13-fold in a rate at 280 °C), and by far more with bulky ligands, so it's shifted to match a like calculated state where there is one. Every site is taken to cover 0.2 nm², to match the calculated one, to ignore its neighbours and to trap each molecule that strikes it while it's empty. Desorption follows from that by detailed balance. “At once” marks a constant over kT/h, about 10¹³ s⁻¹, where this theory fails and no spread is given. A reaction's rate is how fast an unreacted site is converted for good, if that were its only reaction. A product can fall back until its by-product leaves, or until a further step uses it up, which is assumed to take a second. Only the time that a site spends unreacted is counted, so a rate can exceed that step's. A reaction with no barrier, whose product lies below the bound molecule, is taken straight from the gas, with no wait as that molecule, so its rate is an upper limit. An H atom that splits off an arriving molecule on a metal is assumed not to return. The rate includes the wait for a molecule, so it can't exceed the collisions, and methods that all reach that limit may still differ on the barrier. Tunnelling, other conformers and a weakly bound molecule's free gliding are left out, so the spread isn't the whole error. These are single steps on an ideal face, and not rates of growth.", "celsius": [250, 400, 550], "pressures_Pa": {"precursor": 10, "inhibitor": 100}}, "surfaces": {"NiSi(010)": {"is": "bare NiSi(010), in the setting Pnma, whose b is the shortest axis", "note": "This five-layer slab takes a (1×2) distortion of up to 0.5 Å, which is calculated and not a measured one, and an adsorbate can change it.", "work_function_eV": {"r²SCAN+rVV10": 4.78}}, "SiO₂": {"is": "amorphous SiO₂ with 4.1 OH per nm²", "note": "This is one patch of 1.5 nm² of one glass, whose sites differ from each other and from other patches'. It has strained small rings, and hollows about 5 Å deep.", "slab's_band_edges_from_the_vacuum_eV": {"r²SCAN+rVV10": {"highest_filled": -8.15, "lowest_empty": -1.93}, "HSE06-D3(BJ)": {"highest_filled": -9.09, "lowest_empty": -1.75}}}}, "precursor_on_the_clean_surfaces": {"NiSi(010)": {"cell": "1.13 nm², 80 atoms before the gas, 3×3 k-points and 510 eV", "whole_molecule": {"held_by": "1 bond between its Mo and the face's Si, 2 bonds between its Cl and the face's Si and 3 bonds between its Cl and the face's Ni", "shortest_distances_Å": {"its Mo to the face's Si": 2.54, "its Cl to the face's Si": 2.21, "its Cl to the face's Ni": 2.26}, "its_most_stretched_bond": "Mo–Cl, by 19%", "bader_charge_of_the_bound_molecule_e": -1.59, "binding_energy_eV": {"r²SCAN+rVV10": -4.58, "rev-vdW-DF2": -3.83, "optB88-vdW": -3.85, "spread": "0.75 eV (16%)"}, "vibrations": "calculated", "desorption": {"log10_prefactor_per_second_at_400_C": 18.6, "log10_rate_constant_per_second": {"r²SCAN+rVV10": [-24.1, -14.6, -8.5], "rev-vdW-DF2": [-16.9, -9.0, -4.0], "optB88-vdW": [-17.1, -9.1, -4.1], "spread": [7.2, 5.6, 4.5]}}}, "fastest_reaction_by_r²SCAN+rVV10_at_400_C": {"equation": "MoCl₅ → MoCl₄* + Cl*", "doubts": ["Some of these results are doubtful; see the notes after them."], "sort": "scission of its Mo–Cl bond", "bader_charge_of_the_gas's_atoms_at_its_end_e": -1.75, "reaction_energy_eV": {"r²SCAN+rVV10": -4.76, "rev-vdW-DF2": -3.97, "optB88-vdW": -4.06, "spread": "0.79 eV (17%)"}, "vibrations": "calculated", "notes_on_the_results": {"doubts": ["No barrier was found on the path to its product, so its rate is an upper limit."]}}, "log10_rate_of_the_fastest_reaction_per_site_per_second": {"r²SCAN+rVV10": [4.1, 4.1, 4.0], "rev-vdW-DF2": [4.1, 4.1, 4.0], "optB88-vdW": [4.1, 4.1, 4.0], "spread": [0.0, 0.0, 0.0]}}, "SiO₂": {"cell": "1.45 nm², 101 atoms before the gas, 1×1 k-points and 540 eV", "whole_molecule": {"held_by": "1 bond between its Mo and the face's O and 1 hydrogen bond between its Cl and the face's H", "shortest_distances_Å": {"its Mo to the face's O": 2.28, "its Cl to the face's H": 2.11}, "bader_charge_of_the_bound_molecule_e": -0.04, "binding_energy_eV": {"r²SCAN+rVV10": -1.08, "rev-vdW-DF2": -0.9, "optB88-vdW": -1.18, "HSE06-D3(BJ)": -1.15, "spread": "0.28 eV (26%)"}, "vibrations": "calculated", "desorption": {"log10_prefactor_per_second_at_400_C": 17.6, "log10_rate_constant_per_second": {"r²SCAN+rVV10": [8.3, 10.4, 11.7], "rev-vdW-DF2": [10.0, 11.7, 12.8], "optB88-vdW": [7.4, 9.7, 11.1], "HSE06-D3(BJ)": [7.6, 9.9, 11.3], "spread": [2.6, 2.0, 1.7]}}}, "fastest_reaction_by_r²SCAN+rVV10_at_400_C": {"equation": "O–H* + MoCl₅ → O–MoCl₄* + HCl", "doubts": ["Some of these results are doubtful; see the notes after them."], "sort": "exchange of its Cl with the face's O–H", "lengths_at_its_top_Å": {"O–H, parting": 1.83, "H–Cl, forming": 1.31, "Mo–O, forming": 1.96}, "barrier_eV": {"r²SCAN+rVV10": 0.66, "rev-vdW-DF2": 0.6, "optB88-vdW": 0.56, "HSE06-D3(BJ)": 0.64, "spread": "0.10 eV (15%)"}, "top_eV": {"r²SCAN+rVV10": -0.41, "rev-vdW-DF2": -0.31, "optB88-vdW": -0.62, "HSE06-D3(BJ)": -0.51, "spread": "0.31 eV (76%)"}, "reaction_energy_with_the_by_product_in_the_gas_eV": {"r²SCAN+rVV10": -0.2, "rev-vdW-DF2": -0.15, "optB88-vdW": -0.4, "HSE06-D3(BJ)": -0.35, "spread": "0.25 eV (125%)"}, "the_same_with_the_product_settled_to_a_lower_form_which_the_rates_do_not_use_eV": {"r²SCAN+rVV10": -0.67, "rev-vdW-DF2": -0.5, "optB88-vdW": -0.65, "HSE06-D3(BJ)": -0.72, "spread": "0.22 eV (33%)"}, "desorption_barrier_of_the_by_product_eV": {"r²SCAN+rVV10": 0.34, "rev-vdW-DF2": 0.31, "optB88-vdW": 0.4, "HSE06-D3(BJ)": 0.37, "spread": "0.09 eV (26%)"}, "vibrations": "calculated", "log10_prefactor_per_second_at_400_C": 13.3, "notes_on_the_results": {"doubts": ["Another proposed path, which might be lower, came to nothing in DFT."]}}, "log10_rate_of_the_fastest_reaction_per_site_per_second": {"r²SCAN+rVV10": [3.1, 2.3, 1.8], "rev-vdW-DF2": [2.2, 1.6, 1.2], "optB88-vdW": [4.1, 3.7, 3.1], "HSE06-D3(BJ)": [3.8, 3.0, 2.4], "spread": [1.9, 2.1, 1.9]}, "other_reactions": [{"equation": "MoCl₅ → MoCl₄* + Cl*", "no_result": "DFT followed it, but its top, its product or its rate was unsound, so its values are left out. As calculated it wasn't clearly faster than those that are given, though it might be."}]}}, "inhibitor_on_the_clean_surfaces": {"NiSi(010)": {"cell": "1.13 nm², 80 atoms before the gas, 3×3 k-points and 510 eV", "whole_molecule": {"held_by": "3 bonds between its C and the face's Si and 2 bonds between its C and the face's Ni", "shortest_distances_Å": {"its C to the face's Si": 2.01, "its C to the face's Ni": 2.11}, "its_most_stretched_bond": "C–C, by 11%", "bader_charge_of_the_bound_molecule_e": -1.31, "binding_energy_eV": {"r²SCAN+rVV10": -2.29, "rev-vdW-DF2": -1.93, "optB88-vdW": -1.82, "spread": "0.47 eV (21%)"}, "vibrations": "calculated", "desorption": {"log10_prefactor_per_second_at_400_C": 19.8, "log10_rate_constant_per_second": {"r²SCAN+rVV10": [-1.5, 3.2, 6.2], "rev-vdW-DF2": [1.9, 6.0, 8.5], "optB88-vdW": [2.9, 6.7, 9.1], "spread": [4.4, 3.5, 2.9]}}}, "fastest_reaction_by_r²SCAN+rVV10_at_400_C": {"equation": "aniline → NHPh* + H*, by N–H scission", "doubts": ["Some of these results are doubtful; see the notes after them."], "sort": "scission of its N–H bond", "lengths_at_its_top_Å": {"N–H, parting": 1.65}, "bader_charge_of_the_gas's_atoms_at_its_end_e": -1.6, "barrier_eV": {"r²SCAN+rVV10": 1.0, "rev-vdW-DF2": 0.94, "optB88-vdW": 0.94, "spread": "0.06 eV (6%)"}, "reaction_energy_eV": {"r²SCAN+rVV10": -2.4, "rev-vdW-DF2": -2.02, "optB88-vdW": -2.03, "spread": "0.38 eV (16%)"}, "vibrations": "calculated", "log10_prefactor_per_second_at_400_C": 13.1, "notes_on_the_results": {"doubts": ["By r²SCAN+rVV10 at 400 °C its H could return within a second, so its rate holds only if that H is carried off.", "Its reaction energy is that of a lower form of the product, to which no way was calculated."]}}, "log10_rate_of_the_fastest_reaction_per_site_per_second": {"r²SCAN+rVV10": [5.0, 5.3, 5.3], "rev-vdW-DF2": [5.2, 5.3, 5.0], "optB88-vdW": [5.2, 5.2, 4.5], "spread": [0.2, 0.1, 0.8]}, "other_reactions": [{"equation": "aniline → C₆H₆N* + H*, by C–H scission", "r²SCAN+rVV10": {"reaction_energy_eV": -2.17}}]}, "SiO₂": {"cell": "1.45 nm², 101 atoms before the gas, 1×1 k-points and 540 eV", "whole_molecule": {"held_by": "1 hydrogen bond between its N and the face's H", "shortest_distances_Å": {"its N to the face's H": 1.73}, "bader_charge_of_the_bound_molecule_e": 0.11, "binding_energy_eV": {"r²SCAN+rVV10": -1.13, "rev-vdW-DF2": -1.03, "optB88-vdW": -1.3, "HSE06-D3(BJ)": -1.16, "ωB97M-V": -1.17, "spread": "0.27 eV (24%)"}, "vibrations": "calculated", "desorption": {"log10_prefactor_per_second_at_400_C": 17.1, "log10_rate_constant_per_second": {"r²SCAN+rVV10": [7.5, 9.6, 11.0], "rev-vdW-DF2": [8.5, 10.4, 11.6], "optB88-vdW": [5.8, 8.4, 9.9], "HSE06-D3(BJ)": [7.2, 9.4, 10.8], "ωB97M-V": [7.1, 9.4, 10.8], "spread": [2.7, 2.0, 1.7]}}}, "fastest_reaction_by_r²SCAN+rVV10_at_400_C": {"equation": "OH* + aniline → NHPh* + H₂O", "doubts": ["Some of these results are doubtful; see the notes after them."], "sort": "condensation of its N–H with the face's O–H group", "lengths_at_its_top_Å": {"N–H, parting": 1.34, "O–H, parting": 1.34, "Si–N, forming": 1.85, "H–O, forming": 1.18}, "barrier_eV": {"r²SCAN+rVV10": 1.66, "rev-vdW-DF2": 1.54, "optB88-vdW": 1.68, "HSE06-D3(BJ)": 1.67, "ωB97M-V": 1.8, "spread": "0.26 eV (16%)"}, "desorption_barrier_of_the_by_product_eV": {"r²SCAN+rVV10": 0.5, "rev-vdW-DF2": 0.38, "optB88-vdW": 0.46, "HSE06-D3(BJ)": 0.39, "ωB97M-V": 0.47, "spread": "0.12 eV (24%)"}, "vibrations": "calculated", "log10_prefactor_per_second_at_400_C": 11.8, "notes_on_the_results": {"doubts": ["An approximate top stands in for its transition state, so its rate is rough.", "Its top is a saddle that a separate search of ours found, and wasn't converged again here."]}}, "log10_rate_of_the_fastest_reaction_per_site_per_second": {"r²SCAN+rVV10": [-4.9, -3.9, -3.2], "rev-vdW-DF2": [-4.7, -3.7, -3.1], "optB88-vdW": [-3.6, -2.8, -2.3], "HSE06-D3(BJ)": [-4.7, -3.7, -3.1], "ωB97M-V": [-5.9, -4.7, -3.8], "spread": [2.3, 1.9, 1.5]}, "other_reactions": [{"equation": "aniline → NHPh* + H*, by N–H scission, opening one of the face's Si–O bonds", "r²SCAN+rVV10": {"reaction_energy_eV": -0.46}, "notes_on_the_results": {"doubts": ["At 400 °C its product mostly falls back."]}}]}}, "inhibitor_layers": {"NiSi(010)": {"form": "a layer of C₆H₆N and H from aniline, held by N–Si, C–Si and C–Ni bonds (aniline → C₆H₆N* + H*)", "molecules_in_the_cell": 4, "molecules_per_nm2": 3.5, "height_Å": 5.2, "bonds_to_the_face": {"N–Si": {"for_each_molecule": 1.0, "mean_Å": 1.76}, "C–Ni": {"mean_Å": 2.2}, "C–Si": {"mean_Å": 1.94}}, "share_of_the_face_hidden_from_above": 0.96, "widest_opening_from_above_Å": 1.0, "widest_opening_with_one_missing_Å": 3.0, "energy_of_adding_the_first_eV": {"r²SCAN+rVV10": -2.6, "rev-vdW-DF2": -2.04, "optB88-vdW": -1.99, "spread": "0.61 eV (23%)"}}, "SiO₂": {"form": "a layer of C₆H₆N from aniline, held by N–Si bonds, in place of some of the face's OH (aniline + OH* → C₆H₆N* + H₂O)", "molecules_in_the_cell": 5, "molecules_per_nm2": 3.4, "height_Å": 3.9, "bonds_to_the_face": {"N–Si": {"mean_Å": 1.7}}, "hydrogen_bonds": {"the face's O–H to its N": {"for_each_molecule": 0.2, "mean_Å": 1.78}, "its N–H to the face's O": {"for_each_molecule": 0.2, "mean_Å": 2.17}}, "share_of_the_face_hidden_from_above": 0.81, "widest_opening_from_above_Å": 3.2, "widest_opening_with_one_missing_Å": 4.3, "energy_of_adding_the_first_eV": {"r²SCAN+rVV10": 0.11, "rev-vdW-DF2": 0.12, "optB88-vdW": -0.07, "HSE06-D3(BJ)": -0.05, "ωB97M-V": 0.0, "spread": "0.19 eV (173%)"}, "notes_on_the_results": {"doubts": ["By r²SCAN+rVV10 this form wouldn't be taken up in 100 s at 100 Pa and then stay for a second, between 100 and 300 °C, so the layer may not form.", "At 200 °C, with the inhibitor at 100 Pa and what it gives off at 0.1 Pa, this layer's free energy is about 0.4 eV a cell above that of a layer of 1 molecule, by r²SCAN+rVV10 and a lone molecule's thermal terms. So it would fill only with more of the inhibitor, or less of that gas."]}}}, "precursor_on_a_full_layer": {"NiSi(010)": {"cell": "1.13 nm², with 136 atoms in the slab and its layer, 2×2 k-points and a cutoff of 510 eV", "doubts": ["Some of these results are doubtful; see the notes after them."], "whole_molecule": {"held_by": "the charge that it has traded with the surface, with hydrogen bonding of its Cl to an inhibitor's H", "shortest_distances_Å": {"its Cl to an inhibitor's H": 2.56}, "height_of_its_Mo_above_the_undisturbed_layer's_highest_heavy_atom_Å": 0.8, "bader_charge_of_the_bound_molecule_e": -0.68, "binding_energy_eV": {"r²SCAN+rVV10": -1.58, "rev-vdW-DF2": -1.28, "optB88-vdW": -1.56, "spread": "0.30 eV (19%)"}, "vibrations": "estimated", "desorption": {"log10_prefactor_per_second_at_400_C": 16.8, "log10_rate_constant_per_second": {"r²SCAN+rVV10": [3.0, 6.1, 8.1], "rev-vdW-DF2": [5.9, 8.3, 9.9], "optB88-vdW": [3.2, 6.3, 8.2], "spread": [2.9, 2.2, 1.8]}}}, "fastest_reaction_by_r²SCAN+rVV10_at_400_C": {"equation": "[C₆H₅N]H* + MoCl₅ → [C₆H₅N]MoCl₄* + HCl, where the inhibitor's group is in square brackets", "doubts": ["Some of these results are doubtful; see the notes after them."], "sort": "an attack at the inhibitor's own N–H", "lengths_at_its_top_Å": {"N–H, parting": 2.17, "H–Cl, forming": 1.31, "Mo–N, forming": 2.01}, "barrier_eV": {"r²SCAN+rVV10": 1.54, "rev-vdW-DF2": 1.49, "optB88-vdW": 1.56, "spread": "0.07 eV (5%)"}, "top_eV": {"r²SCAN+rVV10": -0.04, "rev-vdW-DF2": 0.21, "optB88-vdW": 0.0, "spread": "0.25 eV"}, "reaction_energy_with_the_by_product_in_the_gas_eV": {"r²SCAN+rVV10": 0.22, "rev-vdW-DF2": 0.4, "optB88-vdW": 0.23, "spread": "0.18 eV (82%)"}, "vibrations": "estimated", "log10_prefactor_per_second_at_400_C": 12.5, "notes_on_the_results": {"doubts": ["Its saddle wasn't followed down to the reactants and the products.", "In the learned potential its products didn't keep the equation's bonds while they lay together on the surface, so only their energy apart is given."]}}, "other_reactions": [{"equation": "MoCl₅ → MoCl₄* + Cl*", "doubts": ["Some of these results are doubtful; see the notes after them."], "r²SCAN+rVV10": {"top_eV": -0.91, "reaction_energy_eV": -1.52}, "notes_on_the_results": {"doubts": ["At 400 °C its product mostly falls back.", "Its product is a neutral MoCl₄ with no bond to the face or the layer, which could desorb. That wasn't calculated, so its rate isn't that of anything's staying, and leaves out any escape before that product falls back."]}}], "notes_on_the_results": {"doubts": ["The bound precursor is partly or wholly an ion, with no bond to the face or the layer. Such ions repel, so this binding holds only for about one to a cell, and doesn't show that they would fill the sites. No hybrid checked that transfer of charge, which semilocal functionals tend to overstate."]}}, "SiO₂": "It wasn't calculated, since this layer isn't shown to stay at any of these temperatures, by any of the methods."}, "precursor_on_a_layer_with_one_molecule_missing": {"NiSi(010)": {"cell": "1.13 nm², with 122 atoms in the slab and its layer, 2×2 k-points and a cutoff of 510 eV", "whole_molecule": {"held_by": "bonding of its Cl to the face's Si, bonding of its Cl to the face's Ni and hydrogen bonding of its Cl to an inhibitor's H", "shortest_distances_Å": {"its Cl to the face's Ni": 2.35, "its Cl to the face's Si": 2.19}, "height_of_its_Mo_above_the_undisturbed_layer's_highest_heavy_atom_Å": -1.5, "bader_charge_of_the_bound_molecule_e": -1.38, "binding_energy_eV": {"r²SCAN+rVV10": -2.66, "rev-vdW-DF2": -2.03, "optB88-vdW": -2.25, "spread": "0.63 eV (24%)"}, "vibrations": "estimated", "desorption": {"log10_prefactor_per_second_at_400_C": 17.5, "log10_rate_constant_per_second": {"r²SCAN+rVV10": [-6.7, -1.3, 2.1], "rev-vdW-DF2": [-0.7, 3.4, 6.0], "optB88-vdW": [-2.8, 1.8, 4.6], "spread": [6.0, 4.7, 3.9]}}}, "reactions": "No further reaction was searched, since in the learned potential the precursor reacts freely with the face itself. The products of scission of its Mo–Cl bond didn't keep their bonds as DFT relaxed them."}, "SiO₂": "It wasn't calculated, since this layer isn't shown to stay at any of these temperatures, by any of the methods."}, "comparison": {"about": "These are calculated steps on ideal slabs, and no forecast of whether or where a film grows, even where the methods agree. A rule that we built on such steps called 22 of 50 published cases of selective deposition rightly (44%), where always saying “no selectivity” gets 25. What follows comes from the same states as the rates above. The precursor's uptake is how often an empty site gains it for at least a second. Where the bound molecule stays that long, every collision is assumed to count, less any that a calculated saddle before that state turns back. Otherwise it's the collisions times the chance of its likeliest reaction that leaves its central atom there. It has a range where a product can fall back or carry that atom off, or where the whole molecule, if it ignored its neighbours, would fill most sites but leaves within a second, as the further step that uses that state up takes a second or no time. Where r²SCAN+rVV10 has a by-product leave within that second, its calculated exit is the further step, and gives no range. By our own criterion the inhibitor stays where a lone molecule takes the layer's form within 100 s at 100 Pa, and then can't return to the gas within a second. A form that loses an H to a metal, or an acidic one to a bare metallic nitride's N or a metal's adsorbed O (whose hop to the metal is assumed), stays instead unless it's over 0.2 eV uphill in free energy, with that H adsorbed or gone as H₂ at 0.1 Pa, and always where we lack the H's energy. The layer is then taken to be complete, unless heat removes one of its molecules, or takes one over the top of a scission on a metal (other than a β hydrogen's), within a second, which may only thin it, and the precursor then has no rate. Nor has it where a form that wouldn't last crosses such a top, or loses one of two fragments other than H, sooner than it returns to the gas. Otherwise, where no form stays the surface is taken to be clean, though a few molecules may still break there, and where only another form does, whose layer wasn't calculated, the precursor has no rate. A layer is full by our own cut-off on what a further molecule gains, and a missing molecule's site is as it was before the inhibitor came. Further bonds, cross-links and reactions of a molecule's leftover ligands are left out, and only a few sorts of loss were searched. A form that has given off a by-product is assumed not to return, though on a hydroxylated oxide it might, by taking a neighbouring OH's proton.", "the_inhibitor's_fate": {"NiSi(010)": {"note": "These leave out its decomposition, which has no calculated rate.", "r²SCAN+rVV10": ["stays unless it decomposes", "stays but may not fill its layer", "stays but may not fill its layer"], "rev-vdW-DF2": ["stays unless it decomposes", "stays but may not fill its layer", "stays but may not fill its layer"], "optB88-vdW": ["stays unless it decomposes", "stays but may not fill its layer", "stays but may not fill its layer"]}, "SiO₂": {"r²SCAN+rVV10": ["reacts too slowly to stay", "reacts too slowly to stay", "reacts too slowly to stay"], "rev-vdW-DF2": ["reacts too slowly to stay", "reacts too slowly to stay", "reacts too slowly to stay"], "optB88-vdW": ["reacts too slowly to stay", "reacts too slowly to stay", "reacts too slowly to stay"], "HSE06-D3(BJ)": ["reacts too slowly to stay", "reacts too slowly to stay", "reacts too slowly to stay"], "ωB97M-V": ["reacts too slowly to stay", "reacts too slowly to stay", "reacts too slowly to stay"]}}, "log10_of_the_precursor's_uptake_on_NiSi(010)_over_that_on_SiO₂": {"without the inhibitor": {"r²SCAN+rVV10": [1.0, 1.8, 2.2], "rev-vdW-DF2": [2.0, 2.5, 2.8], "optB88-vdW": [0.0, 0.4, 1.0], "spread": [2.0, 2.1, 1.8]}}, "at_400_C": {"without the inhibitor": "By r²SCAN+rVV10, on NiSi(010) the precursor binds by 4.6 eV and stays, and is assumed to be taken up at every collision, which is an upper limit, as any barrier on its way in is left out. On SiO₂ the precursor is taken up by reacting (O–H* + MoCl₅ → O–MoCl₄* + HCl), at about 10^2 s⁻¹. On SiO₂ that reaction may have an easier way than the one that is given, so the rate may be too low. Its calculated uptake is at least tenfold faster on NiSi(010) by r²SCAN+rVV10 and rev-vdW-DF2, but within tenfold on the two by optB88-vdW. It's over 1 s⁻¹ on both by all 3 methods."}}, "run_times": {"about": "Measured hours of all the calculations that this pair draws on, most of which other records share. A card is a GPU.", "programs": ["dft", "dft", "PET-MAD-S 1.6.0", "simple-dftd3 1.7"], "r²SCAN+rVV10": {"core_hours": 747.37}, "rev-vdW-DF2": {"core_hours": 61.68}, "optB88-vdW": {"core_hours": 45.31}, "HSE06-D3(BJ)": {"core_hours": 4.04, "card_hours": 0.14}, "ωB97M-V": {"core_hours": 6.77, "card_hours": 0.16}, "searches, and other runs": {"core_hours": 244.69, "card_hours": 0.21}}}